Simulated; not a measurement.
{"formula": "PtAs2", "space_group": "Pa-3", "property": "point defect", "of": {"defect": "O on As's site"}, "method": {"name": "HSE06 supercell at one k-point, with the atoms held where r²SCAN left them after a search in PBEsol, and corrected for its size", "program": "VASP 6.6.1, with our DFT code for the band gap and the permittivities, and pydefect 0.10.1 for the correction", "known_error": "Twenty donors' levels were 0.13 eV from measured ones on average, but the eight deeper than 0.1 eV were 0.3 off and the worst 1.2."}, "notes": ["Only the nearest neighbours are listed, so longer bonds may be left out."], "caution": "Some of these results are doubtful; see the notes after them.", "values": {"host_band_gap_eV": 0.61, "stable_charges": [1, 0], "further_charges_may_be_stable": true, "transition_levels": [{"charges": "+1/0", "above_valence_band_eV": null, "below_conduction_band_eV": null}]}, "structure": {"cell": {"a": 6.009}, "sites": [["Pt", "4a", 0, 0, 0], ["As", "8c", 0.384, 0.384, 0.384]], "relaxed_in": "r²SCAN", "starting_structure": "a measured one from the Crystallography Open Database"}, "ground_state": {"method": "r²SCAN", "program": "our DFT code", "energy_above_hull_meV_per_atom": 0, "magnetic_order": "none"}, "notes_on_the_results": {"notes": ["Charges from +1 to −3 were calculated, in a supercell of 48 atoms whose images lie 10.4 Å apart. There, at one mean-value k-point, away from Γ, VASP relaxed 18 defect structures with PBEsol, and then, with r²SCAN, the best at each charge that the defect held. A relaxation stops, often at its first step in the second functional, once it is predicted to gain under 4 meV more in the first or 8 meV in the second, and that gain is counted. One that runs out of steps may have up to 50 meV left. The size correction (after Kumagai and Oba) uses a static permittivity of 27.", "VASP then ran HSE06 on three of the defect's structures and on the perfect cell, with the atoms held. Those are the states that were stable in r²SCAN or might become so, and the hybrid hasn't tested any other charge. The valence-band top is the perfect cell's highest level, moved by r²SCAN's step from its k-point to the true top, and the gap of 0.6 eV is HSE06's by our DFT code. These values leave out spin–orbit coupling, which widens the ground state's gap by 0.02 eV.", "A carrier that is widely spread in r²SCAN isn't shown to be localised in the hybrid. In so small a cell its exchange with itself and the size correction then make its level too deep, so that isn't settled.", "As the Fermi level rises through the gap, the defect's charge goes from +1 to 0. (+1/0) isn't settled, and came out 0.50 eV above the valence-band top and 0.11 eV below the conduction-band bottom. No negative state was found to be stable in the gap (though the crossing (0/−1) lies only 0.11 eV inside the conduction band).", "Counting from the valence-band top, the study from r²SCAN's energies, in the same gap, has (+1/0) shallow, under 0.01 eV from the conduction-band bottom by a hydrogen-like model.", "At a charge of +1, it has 1 As at 1.87 Å and 3 Pt at 2.58 Å, where As had 1 As at 2.42 Å and 3 Pt at 2.51 Å, and lies 0.3 Å off the site. At a charge of 0, with one unpaired electron and 37% of the atoms' spin on two Pt, it has 1 As at 1.85 Å and 2 Pt at 2.39 to 2.66 Å, where As had 1 As at 2.42 Å and 3 Pt at 2.51 Å (of which 1 Pt is now 2.74 Å away), and lies 0.4 Å off the site.", "At a charge of −1 the extra electrons spread widely from each of the search's usual starting structures that settled in PBEsol, whose conduction band lies too low. So four distorted starting structures were relaxed again at a k-point where that band lies 0.11 eV higher. None gave a settled structure with those electrons localised in the gap. A DX centre isn't ruled out.", "The remaining notes are on the crystal's structure and ground state.", "In r²SCAN, a gap as narrow as this crystal's is often half the real one, or less."]}, "run_times": {"this_property": ["Our DFT code, r²SCAN single point (12 atoms, 54 k-points): 7 s on 4 vCPUs (AMD EPYC).", "Our DFT code, HSE06 single point with band energies (12 atoms, 5×5×5 k-mesh, bands at 3 k-points): 2.0 min on 16 vCPUs (AMD EPYC).", "Our DFT code, r²SCAN single point with band energies (12 atoms, 5×5×5 k-mesh, bands at 4 k-points): 7 s on 4 vCPUs (AMD EPYC).", "Our DFT code, r²SCAN DFPT Γ-point phonons, permittivity and Born charges with their ground state (12 atoms, 5×5×5 k-mesh, further k-points of its own for the field's response): 61 s on 16 vCPUs (Intel Xeon).", "pydefect, finite-size charge corrections, 19 runs: 2 to 3 s each on 4 vCPUs (AMD EPYC), summing to 39 s.", "Its runs, timed or not, include those on the perfect crystal, and the semilocal search for the defect's structures."]}}